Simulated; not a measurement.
{"formula": "Y2BiIrO8", "space_group": "Cmmm", "property": "Bader charges", "method": {"name": "r²SCAN, with Bader's analysis of the density", "program": "our DFT code", "known_error": "In our tests on over 100 crystals, our DFT code's and VASP's mean charges of an element differed by 0.01 e in the median, and by about 0.3 e at most, in perchlorates, where our DFT code's match a calculation with all the electrons."}, "notes": ["Sites are numbered by element in the order of the structure's list, and are given only where an element's atoms differ by 0.05 e or more.", "A Bader charge is not an oxidation state: in a salt it's usually smaller, and in an alloy it also counts how the atoms share the space.", "Our own script averages the atoms' charges, and gives any maximum of the density on a bond between two like atoms of a non-metal or metalloid to those atoms.", "The values leave out spin–orbit coupling.", "The remaining notes are on the crystal's structure and ground state.", "The magnetic orders were compared without spin–orbit coupling, which is strong on Ir, and can change which is lowest.", "r²SCAN can choose the wrong magnetic order, or give one to a crystal that really has none."], "caution": "The crystal's structure or ground state is in some doubt; see the notes after the results.", "values": {"mean_charges_e": {"Y": 2.27, "Bi": 2.47, "Ir": 2.18, "O": -1.15}, "charges_of_unlike_sites_e": {"O1": -1.28, "O2": -1.13, "O3": -1.09}, "mean_basin_volumes_Å3": {"Y": 12.3, "Bi": 14.2, "Ir": 11.5, "O": 14.2}}, "structure": {"cell": {"a": 6.93, "b": 7.125, "c": 6.652}, "sites": [["Y", "4k", 0, 0, 0.2552], ["Bi", "2b", 0.5, 0, 0], ["Ir", "2c", 0.5, 0, 0.5], ["O", "4g", 0.1991, 0, 0], ["O", "4h", 0.2258, 0, 0.5], ["O", "8n", 0, 0.3209, 0.2705]], "relaxed_in": "r²SCAN", "starting_structure": "a calculated one from the Alexandria database"}, "ground_state": {"method": "r²SCAN", "program": "our DFT code", "energy_above_hull_meV_per_atom": 39, "magnetic_order": "antiferromagnetic"}, "notes_on_the_results": {"notes": ["The remaining notes are on the crystal's structure and ground state.", "Without a U, the gap in r²SCAN of a compound with moments on an open d shell can be several times too narrow."]}, "run_times": {"this_property": ["Our DFT code, r²SCAN single point with Bader charges (24 atoms, 128 k-points, spin-polarised): 17 s on 16 vCPUs (AMD EPYC)."]}}